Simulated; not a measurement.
{"formula": "Y2O2(CN2)", "space_group": "P-3m1", "property": "effective masses", "method": {"name": "r²SCAN without spin–orbit coupling or phonons, as the bare bands' conductivity masses, averaged over each edge's carriers at 300 K", "program": "The DFT code and BoltzTraP2 26.3.1"}, "notes": ["A carrier's mass is the harmonic mean over directions.", "The distance to the next band is the least at one k-point, among the states within 0.1 eV of the edge.", "Coordinates of k are in the reciprocal axes of the conventional cell.", "The remaining notes are on the crystal's structure and ground state.", "The gap in r²SCAN is typically 20 to 30% too narrow, by our tests."], "caution": "Some of these results are doubtful; see the notes after them.", "structure": {"cell": {"a": 3.708, "c": 8.18}, "sites": [["Y", "2d", "1/3", "2/3", 0.3226], ["C", "1a", 0, 0, 0], ["O", "2d", "1/3", "2/3", 0.6033], ["N", "2c", 0, 0, 0.15]], "relaxed_in": "r²SCAN", "starting_structure": "a calculated one from the Materials Project"}, "values": {"electron_mass_mₑ": 0.82, "electron_masses_by_direction_mₑ": {"in the ab plane": 0.66, "along c": 1.6}, "electron_density_of_states_mass_mₑ": 0.84, "effective_density_of_conduction_states_at_300_K_per_cm3": 1.9e+19, "conduction_bottom_at": "Γ", "distance_to_the_next_conduction_band_eV": 1.19, "hole_mass_mₑ": 3.1, "hole_masses_by_direction_mₑ": {"in the ab plane": 3.0, "along c": 3.5}, "hole_density_of_states_mass_mₑ": 8.6, "effective_density_of_valence_states_at_300_K_per_cm3": 6.3e+20, "valence_top_at": "near k = (0.06, 0, 0.1)", "distance_to_the_next_valence_band_eV": 0.0}, "ground_state": {"method": "r²SCAN", "program": "dft", "energy_above_hull_meV_per_atom": 0, "magnetic_order": "none"}, "notes_on_the_results": {"on_the_method": {"known_error": "We have no test on bands as narrow as its holes', whose masses depend strongly on the functional, and whose real carriers often hop as small polarons, while in our tests the electrons' masses of 12 semiconductors were 8% off HSE06's."}}, "run_times": {"this_property": ["r²SCAN single point with band energies, 5 runs (7 atoms, 108 k-points): from 4 s (bands at 261 k-points) to 16 s (bands at 320 k-points) on 4 vCPUs, summing to 50 s.", "BoltzTraP2, band interpolation and Boltzmann transport (7 atoms, 3 bands, 568 irreducible k-points): 7 s on 4 vCPUs (AMD EPYC).", "Together these used 3.8 vCPU-minutes."]}}